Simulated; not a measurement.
{"formula": "CrSi2", "space_group": "P6_222", "property": "orbital make-up of the electronic states", "method": {"name": "r²SCAN, with Löwdin's projections of the states", "program": "our DFT code", "known_error": "In our tests on 61 crystals, our DFT code and VASP agreed within 0.05 eV on a centre and 1 point on a share nine times in ten, but another choice of orbitals often changes a share by 10 to 60% of itself, and typically moves a centre by 0.1 eV, or by 0.3 for an early metal's d and 0.7 for a metal's p."}, "notes": ["Our DFT code projects the states on free atoms' orbitals, made orthogonal by Löwdin's method, and our own script averages over energy, so counts and shares are approximate.", "A shell's centre is the mean energy of the middle 80% of its filled states, over all its element's atoms, and its marks are the means around their 10% and 90% points. Its count includes its share of the bonds, so a formally empty shell has one too.", "Energies are from the valence-band top, and states are counted down to −17 eV. A shell may have gaps between its marks, so its centre is a mean and needn't be a level. Weight in a distant band can pull a mark far out, and the centre too.", "The shares of the highest filled and the lowest empty state are means over any states that are degenerate with them. Those within 0.3 eV can differ, since a flatter band nearby can outweigh that state.", "The rest of the states lies in shells that aren't named, such as most elements' outer s, or in no orbital, as between the atoms. Most metals' empty p shells aren't projected on, so their neighbours' counts and shares take in part of that weight.", "The remaining notes are on the crystal's structure and ground state.", "A real form can lie above another if it is made at high pressure or temperature. DFT can also misrank two forms, as r²SCAN puts rutile above anatase, and hcp Co above bcc.", "r²SCAN puts the magnetic metals Cr, Fe and Co too low in energy beside many of their compounds, so one that has been made can seem unstable, most of all where that element is among its competing phases.", "In an intermetallic compound, boride, carbide or silicide of a transition metal, the gap in r²SCAN can be too wide as well as too narrow."], "caution": "The crystal's structure or ground state is in some doubt; see the notes after the results.", "values": {"filled_shells": {"Cr 3d": {"electrons_per_atom": 5.6, "centre_eV": -2.35, "lower_mark_eV": -6.2, "upper_mark_eV": -0.5}, "Si 3p": {"electrons_per_atom": 2.7, "centre_eV": -5.52, "lower_mark_eV": -11.1, "upper_mark_eV": -2.1}}, "shares_within_0.3_eV_of_the_valence_band_top_percent": {"Cr 3d": 88, "Si 3p": 7, "the rest": 5}, "shares_within_0.3_eV_of_the_conduction_band_bottom_percent": {"Cr 3d": 82, "Si 3p": 12, "the rest": 5}, "shares_of_the_highest_filled_state_percent": {"Cr 3d": 83, "Si 3p": 11, "the rest": 6}, "shares_of_the_lowest_empty_state_percent": {"Cr 3d": 78, "Si 3p": 19, "the rest": 3}}, "structure": {"cell": {"a": 4.365, "c": 6.314}, "sites": [["Cr", "3c", 0.5, 0, 0], ["Si", "6i", 0.1661, 0.3322, 0]], "relaxed_in": "r²SCAN", "starting_structure": "a measured one from the Crystallography Open Database"}, "ground_state": {"method": "r²SCAN", "program": "our DFT code", "energy_above_hull_meV_per_atom": 21, "magnetic_order": "none"}, "notes_on_the_results": {"notes": ["The remaining notes are on the crystal's structure and ground state.", "The crystal lies 21 meV per atom above another structure of this formula, one from the Materials Project in space group I4/mmm."]}, "run_times": {"this_property": ["Our DFT code, r²SCAN single point with density of states (9 atoms, 320 k-points, 2,025-point k-mesh for the density of states): 9 s on 16 vCPUs (AMD EPYC)."]}}